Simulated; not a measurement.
{"formula": "Nb4AlB", "space_group": "P4/mcc", "property": "electric field gradients and quadrupole couplings", "method": {"name": "r²SCAN", "program": "dft", "known_error": "In our tests on 74 crystals, 83 quadrupole couplings of various elements lay typically 10% from the measured ones, and within 25% four times in five, though small ones can be far off."}, "notes": ["The gradients are for atoms at rest. Vzz is the tensor's principal value of largest size. A coupling is the size of eQVzz/h, for the isotope's tabulated quadrupole moment Q (Stone, IAEA, INDC(NDS)-0833, 2021)."], "caution": "Some of these results are doubtful; see the notes after them.", "values": {"sites": {"Nb": {"Vzz_1e21_V_per_m2": 5.01, "asymmetry": 0.52, "isotope": "93Nb", "quadrupole_coupling_size_MHz": 38.7, "highest_NQR_line_MHz": 6.31}, "Al": {"Vzz_1e21_V_per_m2": 0.83, "asymmetry": 0.0, "Vzz_axis": "along c (towards a neighbouring Al)", "isotope": "27Al", "quadrupole_coupling_size_MHz": 2.93, "highest_NQR_line_MHz": 0.878}, "B": {"Vzz_1e21_V_per_m2": 1.17, "asymmetry": 0.0, "isotope": "11B", "quadrupole_coupling_size_MHz": 1.15, "highest_NQR_line_MHz": 0.573}}}, "structure": {"cell": {"a": 6.06, "c": 5.081}, "sites": [["Nb", "8m", 0.1843, 0.3642, 0], ["Al", "2a", 0, 0, 0.25], ["B", "2c", 0.5, 0.5, 0.25]], "relaxed_in": "r²SCAN", "starting_structure": "a calculated one from the Alexandria database"}, "ground_state": {"method": "r²SCAN", "program": "dft", "energy_above_hull_meV_per_atom": 57, "magnetic_order": "none"}, "notes_on_the_results": {"notes": ["By Löwdin's projections, Al's p orbital along the axis of Vzz holds 0.73 electrons, and the two across it 0.87 each on average. These counts move charge from anions to cations, so they compare only between sites with like neighbours, and to about 0.03 electron. In our tests an imbalance of under 0.2 electron followed the gradient poorly.", "At Nb and B, a coarser mesh of k-points may change the gradient by up to a quarter, or by 0.04 × 10²¹ V/m² where it is small."]}, "run_times": {"this_property": ["r²SCAN single point with electric field gradients (12 atoms, 1,008 k-points): 9 s on 16 vCPUs (AMD EPYC).", "r²SCAN single point with electric field gradients (12 atoms, 448 k-points): 15 s on 4 vCPUs (AMD EPYC).", "r²SCAN single point (12 atoms, 448 k-points): 24 s on 4 vCPUs (AMD EPYC).", "Together these used 5.0 vCPU-minutes."]}}